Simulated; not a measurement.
{"formula": "CaIrIn2Al2", "space_group": "Pmma", "property": "electric field gradients and quadrupole couplings", "method": {"name": "r²SCAN", "program": "dft", "known_error": "In our tests on 74 crystals, 83 quadrupole couplings of various elements lay typically 10% from the measured ones, and within 25% four times in five, though small ones can be far off."}, "notes": ["Spin–orbit coupling is left out, which can move the gradients at and beside Ir and In. In our tests it moved some heavy elements' by next to nothing, and Bi's in Bi₂Se₃ by over half."], "caution": "Some of these results are doubtful; see the notes after them.", "structure": {"cell": {"a": 8.327, "b": 4.146, "c": 7.17}, "sites": [["Ca", "2e", 0.25, 0, 0.3947], ["Ir", "2e", 0.25, 0, 0.8368], ["In", "4j", 0.0501, 0.5, 0.6997], ["Al", "2a", 0, 0, 0], ["Al", "2f", 0.25, 0.5, 0.0469]], "relaxed_in": "r²SCAN", "starting_structure": "a calculated one from the Open Quantum Materials Database"}, "values": {"sites": null}, "ground_state": {"method": "r²SCAN", "program": "dft", "energy_above_hull_meV_per_atom": 115, "magnetic_order": "none"}, "notes_on_the_results": {"notes": ["The gradients are for atoms at rest. Vzz is the tensor's principal value of largest size, in 10²¹ V/m², and η its asymmetry. C_Q is the size of eQVzz/h, for ¹⁹¹Ir, which has spin 3/2 and Q = +816 mb (Stone, IAEA, INDC(NDS)-0833, 2021). A site's number counts its element's sites in the structure's order. None is given as a value, since a gradient at Ir didn't settle.", "The gradient at Ir didn't settle, since its Vzz of about −1.76 changes by 0.48 on a coarser mesh of k-points.", "Vzz at other sites: Ca −1.92 (with η = 0.94, so of unsure sign), In +5.20, Al1 −7.18, Al2 −2.35 (with η = 0.93, so of unsure sign).", "At another element's site that isn't called unsure, a coarser mesh of k-points may change the gradient by up to a quarter, or by 0.04 × 10²¹ V/m² where it is small."]}, "run_times": {"this_property": ["r²SCAN single point with electric field gradients, 2 runs (12 atoms, 800 eV cutoff): 16 s (360 k-points) and 1.7 min (756 k-points) on 16 vCPUs."]}}